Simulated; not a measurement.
{"film": "amorphous SiO₂ of low density", "guest": "Pb", "charge": "+1", "method": "Plane-wave PAW DFT in our DFT code, at Γ, in fixed periodic cells with one added atom of the guest. Many starts were proposed by a learned potential, and r²SCAN found every structure here, with a cutoff of 330 eV, coarse grids and a held total spin. Energies are single points at those structures, with a free spin and the program's search for lower electronic states, in r²SCAN, r²SCAN+rVV10 and PBEsol at 570 eV, and in HSE06 and DD-PBE0 at 510 eV. (The cutoffs are smooth, and the program's warnings quote their upper ends, 10% higher.) Another method may prefer another site, spin or path than r²SCAN's. DD-PBE0 is PBE0 with 1/ε∞ of exact exchange, here 0.51. A full shell with a wide gap was tested for a magnetic state only in r²SCAN. There is no spin–orbit coupling, and no thermal or zero-point term. A cell's highest filled and lowest empty Kohn–Sham levels are given where they lie at the guest, shifted for its images, which can put them outside the gap.", "cells": "The film is modelled by 5 periodic cells, with no surface, which were chosen from 12 for a low energy and a wide gap. Each was built from chosen groups, with no dangling bond, by Wooten, Winer and Weaire's bond switching on our own rough springs, at a chosen 1.8 g/cm³, so its chemistry is assumed, and a deposited film has more defects. The learned potential PET-MAD-S 1.6 then relaxed each, with or without a brief anneal, and kept whichever of 60 or more local disturbances lowered it, and r²SCAN+rVV10 relaxed it to zero stress. This record uses 2 of them.", "check_against_measurements": "This film and charge haven't been checked. In the method's main check, which it missed, singly charged ions' barriers in SiO₂ and As₂Se₃ were about a quarter too low. Six looser comparisons were from 56% too low to 31% too high, and four disputed or doubtful measurements were missed by factors of 2 to 9.", "known_errors": "Cells' barriers scatter by a median 21% of their mean. A missed chain leaves a barrier too high, and a missed site too low. Searched twice as hard from another seed, 11 barriers under 2.8 eV moved by a mean of 7% (37% at worst). Higher ones are usually too high: 11 moved by a mean of 12% (39% at worst), mostly downwards. The RPA, at r²SCAN's structures, differed from 113 full shells' barriers by a mean of 4%, and VASP's r²SCAN from 14 barriers by 1%. In cells four times as large, 9 barriers at charge +1 moved by a mean of 1.4%, and 3 other saddles weren't found again. Real films have rarer and deeper traps, and other defects, than a few small cells do.", "film_alone": {"atoms_in_a_cell": {"Si": 36, "O": 72}, "density_g_per_cm3": 1.97, "r²SCAN_permittivity_at_Γ_as_a_median_of_three_cells": {"static": 3.31, "optical": 1.98}, "gap_at_Γ_eV": {"r²SCAN": 6.48, "r²SCAN+rVV10": 6.36, "PBEsol": 5.73, "HSE06": 7.53, "DD-PBE0": 10.99}}, "definitions": "A cell's barrier is the highest top on the lowest chain of hops found that takes the guest from its lowest site to a site at least 10 Å away, and counts from the lowest site. The search, in r²SCAN, pulled the guest from the low sites in many directions, ran elastic bands between some of them, converged the saddles that mattered, and relaxed to both sides of each. The other methods were run only at the first site and r²SCAN's one or two highest tops, so they can miss their own highest. It's that atom's own barrier, with no field and no other defect. The charge is the whole cell's, and the barrier has no correction for its images. The film's strain energy is that of its atoms as they stand, with the guest taken away, over the untouched film. Its lasting change compares the last site with the first, each emptied and relaxed. Two of the film's atoms count as bonded up to 0.33 Å over their covalent radii's sum, unless both are Si, Ge, B or P and they share two or more N, O or C neighbours. A bond is listed as broken or made only if their distance also changes by over 0.5 Å, and a metal's contacts with metals, Si or Ge aren't listed.", "this_charge's_mean_energy_over_the_stablest_at_mid-gap_eV": {"r²SCAN": 0.0, "HSE06": 0.0}, "mean_barrier_eV": {"r²SCAN": 0.51, "r²SCAN+rVV10": 0.57, "PBEsol": 0.5, "HSE06": 0.43, "DD-PBE0": 0.43}, "methods_spread_percent_of_r²SCAN's": 27, "methods_agree_on_the_cells'_order": true, "rates": {"about": "log₁₀ of the rate a second of such a move, from each method's mean barrier, with an assumed prefactor of 10¹³ a second, no field, and the film and the charge unchanged. An error of 0.2 eV is 1.5 powers of ten at 400 °C.", "100 °C": {"r²SCAN": 6.1, "r²SCAN+rVV10": 5.3, "PBEsol": 6.2, "HSE06": 7.2, "DD-PBE0": 7.2, "r²SCAN's_slowest_and_fastest_cells": [6.0, 6.1]}, "400 °C": {"r²SCAN": 9.2, "r²SCAN+rVV10": 8.7, "PBEsol": 9.3, "HSE06": 9.8, "DD-PBE0": 9.8, "r²SCAN's_slowest_and_fastest_cells": [9.1, 9.2]}}, "by_cell": {"cell 1": {"search": "159 pulls and 10 bands met 38 sites and 23 converged saddles, in 3,589 force calls, until nothing was left to try.", "barrier_eV": {"r²SCAN": 0.51, "r²SCAN+rVV10": 0.59, "PBEsol": 0.51, "HSE06": 0.4, "DD-PBE0": 0.41}, "r²SCAN": {"lowest_site": {"film's_bonds_changed": "none", "neighbours_Å": "O 2.70", "guest's_Bader_charge_e": 0.86, "cell's_moment_μB": 1.0, "guest's_Hirshfeld_moment_μB": 0.84, "highest_filled_level": {"over_the_film's_valence_edge_eV": 2.6, "share_on_the_guest": 0.79}, "lowest_empty_level": {"over_the_film's_valence_edge_eV": 4.08, "share_on_the_guest": 0.61}, "film's_strain_energy_eV": 0.38, "atoms_within_3.6_Å_of_the_guest_xyz": "O -2.46 0.78 -0.79; O 1.57 -0.28 2.30; O 1.60 -1.53 -1.75; O -1.78 1.67 1.44; O 1.97 -2.21 0.68; Si -3.12 1.40 0.57; O 0.36 1.90 2.92; Si 2.68 -1.40 1.89"}, "highest_top": {"distance_from_the_lowest_site_Å": 8.2, "film's_bonds_changed_since_then": "none", "neighbours_Å": "O 2.49", "guest's_Bader_charge_e": 0.9, "cell's_moment_μB": 1.0, "guest's_Hirshfeld_moment_μB": 0.85, "highest_filled_level": {"over_the_film's_valence_edge_eV": 2.24, "share_on_the_guest": 0.8}, "lowest_empty_level": {"over_the_film's_valence_edge_eV": 2.91, "share_on_the_guest": 0.78}, "film's_strain_energy_eV": 0.32, "atoms_within_3.6_Å_of_the_guest_xyz": "O 0.41 2.44 0.30; O -0.56 1.85 2.65; O -2.04 2.12 -1.59; O 1.17 2.32 -2.25; Si -0.55 3.03 1.54; O -1.76 -3.00 0.51"}, "hops": [{"top_eV": 0.51, "neighbours_at_the_top_Å": "O 2.56, O 2.58", "next_site_eV": 0.34, "neighbours_there_Å": "O 2.63, O 2.69", "guest_moves_Å": 6.2, "film's_largest_move_Å": 0.5, "lesser_sites_passed": 2}, {"top_eV": 0.45, "neighbours_at_the_top_Å": "O 2.64, O 2.68", "next_site_eV": 0.37, "neighbours_there_Å": "O 2.65, O 2.68", "guest_moves_Å": 2.2, "film's_largest_move_Å": 0.4}, {"top_eV": 0.51, "neighbours_at_the_top_Å": "O 2.49", "next_site_eV": 0.27, "neighbours_there_Å": "O 2.54, O 2.65", "guest_moves_Å": 2.3, "film's_largest_move_Å": 0.1}, {"top_eV": 0.44, "neighbours_at_the_top_Å": "O 2.48", "next_site_eV": 0.31, "neighbours_there_Å": "O 2.55, O 2.61", "guest_moves_Å": 2.4, "film's_largest_move_Å": 0.1}, {"top_eV": 0.43, "neighbours_at_the_top_Å": "O 2.50", "next_site_eV": 0.11, "neighbours_there_Å": "O 2.66, O 2.66", "guest_moves_Å": 3.2, "film's_largest_move_Å": 0.2}, {"top_eV": 0.49, "neighbours_at_the_top_Å": "O 2.58, O 2.67", "next_site_eV": 0.44, "neighbours_there_Å": "O 2.69, O 2.72", "guest_moves_Å": 2.8, "film's_largest_move_Å": 0.2, "lesser_sites_passed": 1}], "film's_bonds_changed_at_the_end": "none", "lasting_change_in_the_film_eV": 0.0}}, "cell 2": {"search": "234 pulls and 9 bands met 52 sites and 24 converged saddles, in 5,032 force calls, of which the last 3,638 gained little or nothing.", "barrier_eV": {"r²SCAN": 0.52, "r²SCAN+rVV10": 0.56, "PBEsol": 0.5, "HSE06": 0.46, "DD-PBE0": 0.45}, "r²SCAN": {"lowest_site": {"film's_bonds_changed": "none", "neighbours_Å": "O 2.69", "guest's_Bader_charge_e": 0.89, "cell's_moment_μB": 1.0, "guest's_Hirshfeld_moment_μB": 0.84, "highest_filled_level": {"over_the_film's_valence_edge_eV": 2.44, "share_on_the_guest": 0.79}, "lowest_empty_level": {"over_the_film's_valence_edge_eV": 3.8, "share_on_the_guest": 0.65}, "film's_strain_energy_eV": 0.34, "atoms_within_3.6_Å_of_the_guest_xyz": "O 2.24 1.32 0.69; O -1.22 2.50 0.47; O -1.14 -2.52 -0.95; O 1.41 -2.67 -0.30; O 1.00 3.14 -0.69; O -2.59 1.04 2.05; Si 0.07 -3.54 -0.55"}, "highest_top": {"distance_from_the_lowest_site_Å": 8.8, "film's_bonds_changed_since_then": "none", "neighbours_Å": "O 2.54, O 2.61", "guest's_Bader_charge_e": 0.87, "cell's_moment_μB": 1.0, "guest's_Hirshfeld_moment_μB": 0.87, "highest_filled_level": {"over_the_film's_valence_edge_eV": 2.14, "share_on_the_guest": 0.82}, "lowest_empty_level": {"over_the_film's_valence_edge_eV": 3.17, "share_on_the_guest": 0.73}, "film's_strain_energy_eV": 0.44, "atoms_within_3.6_Å_of_the_guest_xyz": "O -1.17 -1.78 1.39; O -2.59 -0.13 0.24; Si -2.65 -1.06 1.58; O -2.28 2.37 -0.41; Si -3.21 1.08 -0.67"}, "hops": [{"top_eV": 0.33, "neighbours_at_the_top_Å": "O 2.50, O 2.60", "next_site_eV": 0.21, "neighbours_there_Å": "O 2.64, O 2.65", "guest_moves_Å": 3.7, "film's_largest_move_Å": 0.7, "lesser_sites_passed": 2}, {"top_eV": 0.41, "neighbours_at_the_top_Å": "O 2.60, O 2.71", "next_site_eV": 0.31, "neighbours_there_Å": "O 2.54", "guest_moves_Å": 2.6, "film's_largest_move_Å": 0.7, "lesser_sites_passed": 1}, {"top_eV": 0.4, "neighbours_at_the_top_Å": "O 2.46", "next_site_eV": 0.3, "neighbours_there_Å": "O 2.61, O 2.69", "guest_moves_Å": 3.0, "film's_largest_move_Å": 0.2, "lesser_sites_passed": 2}, {"top_eV": 0.39, "neighbours_at_the_top_Å": "O 2.55, O 2.59", "next_site_eV": 0.18, "neighbours_there_Å": "O 2.63, O 2.69", "guest_moves_Å": 2.6, "film's_largest_move_Å": 0.2}, {"top_eV": 0.52, "neighbours_at_the_top_Å": "O 2.54, O 2.61", "next_site_eV": 0.38, "neighbours_there_Å": "O 2.54, O 2.63", "guest_moves_Å": 4.0, "film's_largest_move_Å": 0.3}, {"top_eV": 0.49, "neighbours_at_the_top_Å": "O 2.45", "next_site_eV": 0.28, "neighbours_there_Å": "O 2.49, O 2.65, O 2.71", "guest_moves_Å": 3.6, "film's_largest_move_Å": 0.3, "lesser_sites_passed": 1}], "film's_bonds_changed_at_the_end": "none", "lasting_change_in_the_film_eV": 0.0}}}, "run_times": ["further relaxations at one charge, in r²SCAN at the searches' cutoff, in our DFT code, 2 runs (109 atoms): 98 to 106 s each on one H100.", "a stretch of the search for hops, in r²SCAN at the searches' cutoff, in our DFT code, 2 runs (109 atoms): 956 to 1,322 s each on one H100.", "single points in r²SCAN, with the search for lower states, in our DFT code, 6 runs (108 to 109 atoms): 199 to 1,063 s each on 8 vCPUs (AMD EPYC 9755).", "single points in r²SCAN, then r²SCAN+rVV10, then PBEsol, with the search for lower states, in our DFT code, 6 runs (109 atoms): 209 to 366 s each on 8 vCPUs (AMD EPYC 9755).", "single points in HSE06, then DD-PBE0, with the search for lower states, in our DFT code, 6 runs (109 atoms): 23 to 35 s each on one H100.", "relaxations of the film with the guest taken out, in r²SCAN at the searches' cutoff, in our DFT code, 2 runs (108 atoms): 133 to 148 s each on 4 vCPUs (AMD EPYC 9755)."]}